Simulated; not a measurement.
{"formula": "MgNiPd14", "space_group": "Amm2", "property": "magnetocrystalline anisotropy and orbital moments", "method": {"name": "r²SCAN with spin–orbit coupling, in the projected form, by second variation, summed by tetrahedra, without the spins' canting", "program": "dft", "known_error": "On 20 ferromagnetic metals in our tests, given their measured structures and orders, it had the measured easy direction for 16 and the anisotropy constant within a factor of two for 10, but another order can reverse its sign. r²SCAN has no unique form for spins that can tilt. On 60 random magnets with small cells, in the DFT code but with smearing, older PAW data and coarser k-meshes, the spin–orbit part in its multicollinear form, which we trust less, differed from the projected form's by a median of 21%, and had the other sign for 6."}, "notes": ["The anisotropy field is 2K/M, the magnetic hardness is √(K/μ₀M²), and the bound on the energy product is for a coercivity as large as that field.", "The anisotropy is for 0 K, and includes the dipolar energy. We haven't tested the orbital moments against measurements.", "An element's sites are numbered as they come in the structure.", "The remaining notes are on the crystal's structure and ground state.", "r²SCAN can give a metal moments that are too large, or that the real one lacks, and can choose the wrong order."], "structure": {"cell": {"a": 9.011, "b": 5.539, "c": 9.495}, "sites": [["Mg", "2a", 0, 0, 0], ["Ni", "2a", 0, 0, 0.5096], ["Pd", "2b", 0.5, 0, 0.1611], ["Pd", "2b", 0.5, 0, 0.6605], ["Pd", "4c", 0.2465, 0, 0.3301], ["Pd", "4c", 0.2497, 0, 0.8297], ["Pd", "4d", 0, 0.2505, 0.7532], ["Pd", "4e", 0.5, 0.2496, 0.4114], ["Pd", "8f", 0.2418, 0.2479, 0.5776]], "relaxed_in": "r²SCAN", "starting_structure": "a calculated one from the Alexandria database"}, "values": {"anisotropy_constant_MJ_per_m3": 0.14, "anisotropy_energy_meV_per_magnetic_atom": 0.21, "easy_axis": "b", "hard_axis": "a", "direction_is_clear_of_the_k_point_error": true, "anisotropy_field_T": 1.4, "magnetic_hardness_parameter": 1.7, "bound_on_the_energy_product_kJ_per_m3": 13, "spin_magnetisation_T": 0.25, "orbital_moments_μB": {"spins along b": {"Ni": 0.079, "Pd1": 0.044, "Pd2": 0.057, "Pd3": 0.042, "Pd4": 0.04, "Pd5": 0.022, "Pd6": 0.047, "Pd7": 0.031}, "spins along c": {"Ni": 0.068, "Pd1": 0.039, "Pd2": 0.053, "Pd3": 0.039, "Pd4": 0.035, "Pd5": 0.031, "Pd6": 0.048, "Pd7": 0.033}}}, "ground_state": {"method": "r²SCAN", "program": "dft", "energy_above_hull_meV_per_atom": 35, "magnetic_order": "ferromagnetic"}, "notes_on_the_results": {"notes": ["Spin–orbit coupling is added to the collinear state by second variation. In r²SCAN the spin moments within atomic spheres are Ni 1.21, Pd1 0.32, Pd2 0.34, Pd3 0.28, Pd4 0.29, Pd5 0.23, Pd6 0.38, Pd7 0.29 μB. The magnetic atoms are taken to be those of Ni.", "The easiest direction is b. Spins along c cost 0.214 meV per magnetic atom more, and along a, the hardest, 0.434. The barrier between the first two is K = 0.145 MJ/m³, to within about 0.061 from the k-points and how they are summed.", "In meV per magnetic atom, the energy along c less that along b is made of +0.038 from spin–orbit coupling in second variation with smearing, +0.179 from removing the smearing and −0.003 from the dipolar fields between the atoms (without a sample's shape). Half the change in each element's spin–orbit energy is Mg +0.000, Ni +0.023, Pd +0.052. That splits what two elements cause together equally between them, and would add up to the first part if second order were exact. Here the shares add up to +0.075, which is far from it, so they are at best a rough guide to which element causes the anisotropy.", "Orbital moments are means over a site's atoms, projected on orthogonalised (Löwdin) atomic orbitals, in second variation, and positive where parallel to the atom's spin.", "The dipolar part is summed over the spin density of the run without spin–orbit coupling. It leaves out each atom's field on itself, taking an atom to be all the points that lie nearest to it.", "In its projected form, r²SCAN sees the spin density only along the direction that is being tested, so a tilt of the spins away from that direction has no exchange field. Symmetry lets the spins cant when they lie along some of these directions. The projected form leaves out the energy of that canting, which can exceed the whole anisotropy, and reverse its sign.", "The finest k-mesh has 4,860 points. The directions' energies are summed on it by tetrahedra, which have no smearing but converge more slowly with the k-mesh. The density, the spin and orbital moments and the elements' shares have a Gaussian smearing of 0.1 eV. The PAW data and the cutoff, of 528 eV, are the defaults of the DFT code."]}, "run_times": {"this_property": ["r²SCAN single point (16 atoms, 180 k-points, spin-polarised): 70 s on 8 vCPUs (Intel Xeon).", "NumPy and SciPy, dipolar sum over the spin density: 7 s on 8 vCPUs (Intel Xeon).", "r²SCAN single point with force-theorem magnetic anisotropy, continued from the converged state, 2 runs (16 atoms, 180 k-points, spin-polarised): 8.5 min (1,440-point k-mesh for the non-self-consistent bands) and 21 min (4,860-point k-mesh for the non-self-consistent bands) on 8 vCPUs (Intel Xeon).", "Together these used 4.1 vCPU-hours."]}}